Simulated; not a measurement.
{"formula": "V12PdGa3", "space_group": "Pmmm", "property": "Bader charges", "method": {"name": "r²SCAN, with Bader's analysis of the density", "program": "our DFT code", "known_error": "In our tests on over 100 crystals, our DFT code's and VASP's mean charges of an element differed by 0.01 e in the median, and by about 0.3 e at most, in perchlorates, where our DFT code's match a calculation with all the electrons."}, "notes": ["Sites are numbered by element in the order of the structure's list, and are given only where an element's atoms differ by 0.05 e or more.", "A Bader charge is not an oxidation state: in a salt it's usually smaller, and in an alloy it also counts how the atoms share the space.", "Our own script averages the atoms' charges, and gives any maximum of the density on a bond between two like atoms of a non-metal or metalloid to those atoms.", "Electrons between the atoms, as in an electride, count as an atom's unless the density has a maximum there.", "The remaining notes are on the crystal's structure and ground state.", "r²SCAN can give a metal moments that are too large, or that the real one lacks, and can choose the wrong order."], "structure": {"cell": {"a": 4.779, "b": 4.779, "c": 9.581}, "sites": [["V", "2m", 0, 0.2501, 0], ["V", "2n", 0, 0.2499, 0.5], ["V", "2s", 0.5, 0, 0.1206], ["V", "2s", 0.5, 0, 0.371], ["V", "4x", 0.2492, 0.5, 0.251], ["Pd", "1f", 0.5, 0.5, 0], ["Ga", "1h", 0.5, 0.5, 0.5], ["Ga", "2q", 0, 0, 0.2499]], "relaxed_in": "r²SCAN", "starting_structure": "a calculated one from the Alexandria database"}, "values": {"mean_charges_e": {"V": 0.45, "Pd": -1.84, "Ga": -1.18}, "charges_of_unlike_sites_e": {"V1": 0.49, "V2": 0.42, "V3": 0.52, "V4": 0.4, "V5": 0.43}, "mean_basin_volumes_Å3": {"V": 12.2, "Pd": 20.1, "Ga": 17.4}}, "ground_state": {"method": "r²SCAN", "program": "our DFT code", "energy_above_hull_meV_per_atom": 22, "magnetic_order": "antiferromagnetic"}, "run_times": {"this_property": ["Our DFT code, r²SCAN single point with Bader charges (32 atoms, 224 k-points, spin-polarised): 6.4 min on 16 vCPUs (AMD EPYC)."]}}